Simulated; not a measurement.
{"material": "V₃Pt on c-BN(001)", "family": "contacts to nitride semiconductors", "design": {"semiconductor": "c-BN", "face": "(001)", "contact": "V3Pt"}, "name": "V₃Pt on c-BN(001)", "semiconductor": "c-BN", "semiconductor_face": "(001)", "contact": "V3Pt", "contact_structure": "relaxed from COD 1538794", "contact_space_group": "Pm-3n", "spin": "none, so any magnetic order is left out", "terminating_element": null, "segregated_element": null, "method": "Periodic cells of alternating semiconductor and contact, each with two interfaces and its own orientation of the contact, which takes the strain. The learned potential PET-MAD chose each cell's endings and arrangement. Our DFT code then relaxed all but the semiconductor's middle in r²SCAN (PAW, 480 eV). A barrier joins r²SCAN's Fermi level to the bulk's HSE06 band edges through the electrostatic potential in that middle, with spin–orbit coupling in the valence edge. It and the interface energy are means of the cell's two interfaces. The interface energy is against the bulk semiconductor and the strained contact, whose strain energy is the learned potential's, at the chemical potentials given, which are in the middle of any range that is left free, and against the pure element for any added atoms. That with no reservoir has each cell at the potentials that favour it least, of those that the two crystals allow. A relaxation has settled once its forces are under 0.12 eV/Å and the next step promises under 0.03 eV, or once they are under 0.35 eV/Å and two steps have gained under 0.03 eV.", "check_against_measurements": {"summary": "This method failed its comparison with measurements on such contacts. Against published electron barriers of 13 contacts on GaN and AlN, it was 1.16 eV off (root mean square), though studies of n-type and p-type layers differ by more than that among themselves. Within one study, the difference between two contacts was 1.00 eV off, which is worse than the 0.42 eV of predicting none. AlGaN₂, BN, most compounds and interface energies are unchecked. That comparison came before the search was made to favour stoichiometric faces, and a rerun of most of its cases was still worse than predicting none. The calculated gaps of GaN and AlN are 3.15 and 5.61 eV, against a measured 3.43 (Liu et al., MRS Proceedings) and 6.02 (Physical Review B 82, 075208, 2010). So these values are this method's, and aren't known to be a real contact's.", "properties": {}}, "notes": ["with one cell, the barrier is that of the arrangement found, and another search could give a different one", "every interface is clean and at 0 K; the search lets the outer 3 to 4 Å of each crystal mix, which for a reactive metal can take up most or all of the contact, as that may be only 11 Å thick", "the search is short and can miss the lowest arrangement, and the barriers have no image lowering or band bending", "the k-mesh is shifted to leave out the zone's centre, so states at a band's very edge aren't sampled; a negative barrier means that the Fermi level lies in the band, and its size is rough", "VASP supplied the band edges' small steps from the k-mesh to the true extrema, and the spin–orbit shift", "in choosing the cells, any more or less N than a stoichiometric face has was priced at whichever end of the semiconductor's range of chemical potentials favours it least"], "electron_barrier_eV": 3.39, "hole_barrier_eV": 2.39, "hse06_band_gap_eV": 5.78, "interface_energy_J_per_m2": 3.29, "interface_energy_with_no_reservoir_J_per_m2": 3.39, "values_are": "means over the cells", "cells_without_a_result": 0, "barrier_standard_error_eV": 0.27, "barrier_standard_error_is": "from the 0.27 eV by which such a contact's cells usually scatter", "chemical_potentials_against_the_elements_eV": {"B": -1.32, "N": -1.32, "V": -0.32, "Pt": -0.97}, "cells": [{"contact_face": "(100)", "contact_strains_percent": [6.8, 6.8], "area_angstrom2": 26.1, "formula": "B36N36Pt6V19", "electron_barrier_eV": 3.39, "hole_barrier_eV": 2.39, "interface_energy_J_per_m2": 3.29, "k_mesh": [6, 6, 1], "largest_force_eV_per_angstrom": 0.265, "relaxation_settled": true, "thickest_mixed_layer_angstrom": 0.0, "contact_atoms": 25, "contact_atoms_over_3.6_angstrom_from_the_semiconductors": 17, "structure_from_the_learned_potential": {"lattice_angstrom": [[5.11, 0.0, 0.0], [0.0, 5.11, 0.0], [-0.018, 0.009, 30.626]], "species": ["V", "Pt", "V", "V", "V", "B", "B", "N", "N", "N", "N", "B", "B", "B", "B", "N", "N", "N", "N", "B", "B", "B", "B", "N", "N", "N", "N", "B", "B", "B", "B", "N", "N", "N", "N", "B", "B", "B", "B", "N", "N", "N", "N", "B", "B", "B", "B", "N", "N", "N", "N", "B", "B", "B", "B", "N", "N", "N", "N", "B", "B", "B", "B", "N", "N", "N", "N", "B", "B", "B", "B", "N", "N", "N", "N", "B", "B", "V", "V", "V", "Pt", "V", "V", "V", "Pt", "V", "V", "V", "Pt", "V", "V", "V", "Pt", "V", "V", "V", "Pt"], "cartesian_positions_angstrom": [[1.282, 2.538, -9.707], [1.274, -0.003, -8.793], [3.826, 3.921, -8.665], [3.829, 1.25, -8.521], [1.274, 2.57, -7.423], [2.557, 5.094, -7.101], [5.106, 5.092, -7.1], [0.001, 1.254, -6.338], [2.55, 1.255, -6.338], [2.539, 3.851, -6.307], [0.014, 3.852, -6.305], [3.832, 1.312, -5.439], [3.832, 3.792, -5.433], [1.277, 1.274, -5.399], [1.277, 3.843, -5.381], [3.832, 0.001, -4.525], [3.831, 2.551, -4.512], [1.277, 2.553, -4.505], [1.278, 0.006, -4.497], [2.558, 2.553, -3.602], [2.565, 0.002, -3.608], [5.107, 2.553, -3.602], [5.101, 0.002, -3.608], [2.555, 3.832, -2.71], [2.555, 1.278, -2.71], [5.11, 3.832, -2.71], [5.11, 1.278, -2.71], [3.832, 1.278, -1.807], [3.832, 3.832, -1.807], [1.278, 1.278, -1.807], [1.278, 3.832, -1.807], [3.832, 2.555, -0.903], [3.832, 5.11, -0.903], [1.278, 2.555, -0.903], [1.278, 5.11, -0.903], [0.0, 0.0, 0.0], [0.0, 2.555, 0.0], [2.555, 0.0, 0.0], [2.555, 2.555, 0.0], [0.0, 1.278, 0.903], [0.0, 3.832, 0.903], [2.555, 1.278, 0.903], [2.555, 3.832, 0.903], [1.278, 3.832, 1.807], [1.278, 1.278, 1.807], [3.832, 3.832, 1.807], [3.832, 1.278, 1.807], [1.278, 5.11, 2.71], [1.278, 2.555, 2.71], [3.832, 5.11, 2.71], [3.832, 2.555, 2.71], [2.556, 2.556, 3.609], [2.556, 0.0, 3.607], [-0.0, 2.555, 3.606], [0.001, 0.0, 3.603], [5.11, 3.835, 4.508], [5.11, 1.274, 4.508], [2.556, 3.835, 4.514], [2.556, 1.275, 4.514], [1.275, 3.837, 5.403], [1.275, 1.273, 5.403], [3.837, 3.844, 5.408], [3.837, 1.266, 5.408], [3.841, 2.555, 6.296], [1.273, 2.555, 6.304], [1.271, 5.109, 6.314], [3.835, 5.11, 6.327], [2.566, 2.554, 7.176], [-0.002, 2.553, 7.203], [2.513, -0.001, 7.233], [0.035, 5.109, 7.242], [2.574, 3.815, 8.101], [2.574, 1.294, 8.098], [5.087, 1.276, 8.147], [5.088, 3.832, 8.148], [3.807, 1.275, 8.9], [3.808, 3.832, 8.903], [1.303, 2.551, 9.226], [5.096, 5.102, 10.279], [2.664, 5.096, 10.493], [3.835, 2.545, 10.595], [1.255, 2.549, 11.511], [3.795, 3.914, 12.808], [3.794, 1.188, 12.808], [1.208, 5.103, 12.713], [1.264, 2.546, 13.924], [2.559, 5.099, 15.045], [5.071, 5.102, 15.069], [3.821, 2.548, 15.078], [1.262, 2.546, 16.219], [3.815, 3.847, 17.374], [3.812, 1.248, 17.36], [1.265, 5.105, 17.35], [1.262, 2.553, 18.499], [2.632, 5.1, 19.62], [5.011, 5.104, 19.614], [3.821, 2.52, 19.714]]}, "structure_relaxed_in_r2scan": {"lattice_angstrom": [[5.11, 0.0, 0.0], [0.0, 5.11, 0.0], [-0.025, 0.012, 30.718]], "species": ["V", "Pt", "V", "V", "V", "B", "B", "N", "N", "N", "N", "B", "B", "B", "B", "N", "N", "N", "N", "B", "B", "B", "B", "N", "N", "N", "N", "B", "B", "B", "B", "N", "N", "N", "N", "B", "B", "B", "B", "N", "N", "N", "N", "B", "B", "B", "B", "N", "N", "N", "N", "B", "B", "B", "B", "N", "N", "N", "N", "B", "B", "B", "B", "N", "N", "N", "N", "B", "B", "B", "B", "N", "N", "N", "N", "B", "B", "V", "V", "V", "Pt", "V", "V", "V", "Pt", "V", "V", "V", "Pt", "V", "V", "V", "Pt", "V", "V", "V", "Pt"], "cartesian_positions_angstrom": [[1.279, 2.548, -9.764], [1.274, 0.043, -8.811], [3.831, 4.086, -8.879], [3.835, 1.32, -8.472], [1.279, 2.583, -7.43], [2.592, 5.065, -7.11], [5.072, 5.063, -7.109], [-0.007, 1.248, -6.363], [2.564, 1.249, -6.363], [2.539, 3.85, -6.292], [0.019, 3.85, -6.29], [3.834, 1.309, -5.445], [3.834, 3.788, -5.441], [1.279, 1.274, -5.418], [1.279, 3.851, -5.379], [3.831, 0.004, -4.52], [3.833, 2.548, -4.52], [1.278, 2.553, -4.513], [1.276, 0.015, -4.497], [2.558, 2.551, -3.612], [2.56, 0.004, -3.605], [5.108, 2.551, -3.612], [5.102, 0.004, -3.606], [2.555, 3.832, -2.71], [2.555, 1.278, -2.71], [5.11, 3.832, -2.71], [5.11, 1.278, -2.71], [3.832, 1.278, -1.807], [3.832, 3.832, -1.807], [1.278, 1.278, -1.807], [1.278, 3.832, -1.807], [3.832, 2.555, -0.903], [3.832, 5.11, -0.903], [1.278, 2.555, -0.903], [1.278, 5.11, -0.903], [0.0, 0.0, 0.0], [0.0, 2.555, 0.0], [2.555, 0.0, 0.0], [2.555, 2.555, 0.0], [0.0, 1.278, 0.903], [0.0, 3.832, 0.903], [2.555, 1.278, 0.903], [2.555, 3.832, 0.903], [1.278, 3.832, 1.807], [1.278, 1.278, 1.807], [3.832, 3.832, 1.807], [3.832, 1.278, 1.807], [1.278, 5.11, 2.71], [1.278, 2.555, 2.71], [3.832, 5.11, 2.71], [3.832, 2.555, 2.71], [2.555, 2.556, 3.617], [2.555, 0.001, 3.614], [-0.0, 2.557, 3.611], [0.0, 0.002, 3.609], [5.108, 3.837, 4.512], [5.108, 1.277, 4.512], [2.551, 3.836, 4.519], [2.552, 1.276, 4.52], [1.27, 3.836, 5.416], [1.27, 1.278, 5.416], [3.835, 3.845, 5.419], [3.836, 1.273, 5.419], [3.846, 2.559, 6.304], [1.273, 2.557, 6.32], [1.268, 5.112, 6.324], [3.835, 5.114, 6.334], [2.575, 2.557, 7.19], [-0.009, 2.556, 7.229], [2.508, 0.001, 7.249], [0.03, 5.111, 7.254], [2.571, 3.818, 8.101], [2.57, 1.295, 8.1], [5.08, 1.268, 8.172], [5.08, 3.844, 8.173], [3.784, 1.24, 8.916], [3.786, 3.87, 8.918], [1.305, 2.556, 9.238], [5.149, 5.112, 10.282], [2.803, 5.109, 10.683], [3.875, 2.552, 10.619], [1.267, 2.554, 11.571], [3.775, 3.921, 12.849], [3.781, 1.214, 12.87], [1.166, 5.117, 12.802], [1.286, 2.56, 13.976], [2.584, 5.096, 15.088], [5.053, 5.101, 15.137], [3.834, 2.569, 15.122], [1.266, 2.561, 16.262], [3.799, 3.876, 17.438], [3.803, 1.236, 17.386], [1.273, 5.127, 17.403], [1.264, 2.581, 18.548], [2.628, 5.074, 19.678], [5.03, 5.081, 19.654], [3.821, 2.459, 19.723]]}}], "notes_on_the_results": {"notes": ["the search could add or remove atoms at the chemical potentials given, as if from a reservoir, and the interface energy includes what that gained; had the two crystals been their only source, with pure elements left over, the same cells would give 3.39 J/m², or less if those elements reacted in turn"]}, "run_times": ["structure search with the learned potential PET-MAD (97 atoms): 891 s on 16 vCPUs (AMD EPYC).", "r²SCAN relaxation in our DFT code (97 atoms): 204 s on 16 vCPUs (AMD EPYC).", "r²SCAN single point in our DFT code (97 atoms): 246 s on 16 vCPUs (AMD EPYC)."]}